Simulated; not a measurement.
{"formula": "Sr2AgAl3Ge4", "space_group": "P-4m2", "property": "electric field gradients and quadrupole couplings", "method": {"name": "r²SCAN", "program": "dft", "known_error": "In our tests on 74 crystals, 83 quadrupole couplings of various elements lay typically 10% from the measured ones, and within 25% four times in five, though small ones can be far off."}, "notes": ["The gradients are for atoms at rest. Vzz is the tensor's principal value of largest size. A coupling is the size of eQVzz/h, for the isotope's tabulated quadrupole moment Q (Stone, IAEA, INDC(NDS)-0833, 2021). A site's number counts its element's sites in the structure's order."], "caution": "Some of these results are doubtful; see the notes after them.", "structure": {"cell": {"a": 4.587, "c": 10.28}, "sites": [["Sr", "2g", 0, 0.5, 0.2544], ["Ag", "1a", 0, 0, 0], ["Al", "1b", 0.5, 0.5, 0], ["Al", "2g", 0, 0.5, 0.6184], ["Ge", "1c", 0.5, 0.5, 0.5], ["Ge", "1d", 0, 0, 0.5], ["Ge", "2g", 0, 0.5, 0.8621]], "relaxed_in": "r²SCAN", "starting_structure": "a calculated one from the Alexandria database"}, "values": {"sites": {"Sr": {"Vzz_1e21_V_per_m2": -1.07, "asymmetry": 0.57, "isotope": "87Sr", "quadrupole_coupling_size_MHz": 7.9, "highest_NQR_line_MHz": 1.28}, "Ag": {"Vzz_1e21_V_per_m2": -2.6, "asymmetry": 0.0}, "Al1": {"Vzz_1e21_V_per_m2": -1.16, "asymmetry": 0.0, "Vzz_axis": "along c", "isotope": "27Al", "quadrupole_coupling_size_MHz": 4.13, "highest_NQR_line_MHz": 1.24}, "Al2": {"Vzz_1e21_V_per_m2": -0.93, "asymmetry": 0.23, "Vzz_axis": "along c (towards a neighbouring Ge)", "isotope": "27Al", "quadrupole_coupling_size_MHz": 3.3, "highest_NQR_line_MHz": 0.979}, "Ge1": {"Vzz_1e21_V_per_m2": -9.02, "asymmetry": 0.0, "isotope": "73Ge", "quadrupole_coupling_size_MHz": 42.8, "highest_NQR_line_MHz": 7.13}, "Ge2": {"Vzz_1e21_V_per_m2": -9.95, "asymmetry": 0.0, "isotope": "73Ge", "quadrupole_coupling_size_MHz": 47.1, "highest_NQR_line_MHz": 7.86}, "Ge3": {"Vzz_1e21_V_per_m2": -4.19, "asymmetry": 0.93, "isotope": "73Ge", "quadrupole_coupling_size_MHz": 19.9, "highest_NQR_line_MHz": 3.07}}}, "ground_state": {"method": "r²SCAN", "program": "dft", "energy_above_hull_meV_per_atom": 96, "magnetic_order": "none"}, "notes_on_the_results": {"notes": ["By Löwdin's projections, Al1's p orbital along the axis of Vzz holds 0.67 electrons, and the two across it 0.64 each on average; Al2's p orbital along the axis of Vzz holds 0.68 electrons, and the two across it 0.67 each on average. These counts move charge from anions to cations, so they compare only between sites with like neighbours, and to about 0.03 electron. In our tests an imbalance of under 0.2 electron followed the gradient poorly.", "At Sr, Ag, Ge1, Ge2 and Ge3, a coarser mesh of k-points may change the gradient by up to a quarter, or by 0.04 × 10²¹ V/m² where it is small.", "Where the asymmetry is near 1, Vzz's sign and axis say little."]}, "run_times": {"this_property": ["r²SCAN single point with electric field gradients, 2 runs (10 atoms): 14 s (968 k-points) and 21 s (1,800 k-points) on 16 vCPUs (AMD EPYC).", "r²SCAN single point (10 atoms, 432 k-points): 34 s on 4 vCPUs (AMD EPYC).", "Together these used 12 vCPU-minutes."]}}